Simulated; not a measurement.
{"formula": "LaPtGe", "space_group": "I4_1md", "property": "relaxed structure and formation energy", "method": {"name": "r²SCAN", "program": "our DFT code", "known_error": "On alloys and other crystals with few anions or none in our tests, it missed measured formation enthalpies by 0.05 eV per atom and volumes by 1.5% on average."}, "notes": ["A learned potential took the relaxation's first steps, and DFT finished it. No distortion of lower symmetry was looked for, except any that an order of spins or orbitals brings, so the crystal may be unstable against one.", "The values with spin–orbit coupling rest on a further run, with no atom moved. All the others leave it out. In our tests on six compounds, our DFT code and VASP differed by 0.01 eV per atom on average in the coupling's effect on the formation energy.", "The hull is built from a list of measured and predicted phases of these elements, in the same method. Most of those were relaxed by a learned potential and then loosely by DFT, which in a few left the potential's cell as it was.", "In our tests the cohesive energies of 22 transition metals missed by 0.4 eV per atom on average, and a compound carries its elements' errors in proportion.", "The states at the Fermi level are averaged over about 0.1 eV.", "The formation energy is relative to double hcp La, fcc Pt and diamond Ge."], "structure": {"cell": {"a": 4.289, "c": 15.046}, "sites": [["La", "4a", 0, 0, 0], ["Pt", "4a", 0, 0, 0.4147], ["Ge", "4a", 0, 0, 0.5808]], "relaxed_in": "r²SCAN", "before_relaxation": {"source": "a calculated one from the Materials Project", "space_group": "I4_1md", "cell": {"a": 4.279, "c": 15.083}, "sites": [["La", "4a", 0, 0, 0], ["Pt", "4a", 0, 0, 0.4149], ["Ge", "4a", 0, 0, 0.5807]]}}, "values": {"formation_energy_eV_per_atom": -1.207, "energy_above_hull_meV_per_atom": 0, "cohesive_energy_eV_per_atom": 5.7, "band_gap_eV": 0.0, "states_at_fermi_level_per_eV_per_atom": 0.57, "unenhanced_sommerfeld_coefficient_mJ_per_K2_per_mol_of_atoms": 1.33, "density_g_per_cm3": 9.76, "volume_Å3_per_atom": 23.06, "magnetic_order": "none", "formation_energy_with_spin_orbit_eV_per_atom": -1.195, "band_gap_with_spin_orbit_eV": 0.0, "states_at_fermi_level_with_spin_orbit_per_eV_per_atom": 0.55, "dimensions_of_bonding": 3, "is_polar": true, "nearest_neighbours_Å": {"Pt–Ge": 2.49, "La–Ge": 3.27}, "neighbours": {"La": "6 Ge (4 at 3.27 and 2 at 3.33 Å) and 6 Pt (2 at 3.28 and 4 at 3.29 Å)", "Pt": "3 Ge (2 at 2.49 and 1 at 2.50 Å) and 6 La (2 at 3.28 and 4 at 3.29 Å)", "Ge": "3 Pt (2 at 2.49 and 1 at 2.50 Å) and 6 La (4 at 3.27 and 2 at 3.33 Å)"}, "lowest_mixture_of_other_formulas": [{"formula": "La3Pt2Ge3", "space_group": "Cmcm", "share_of_atoms": 0.444, "formation_energy_eV_per_atom": -1.146, "structure_is_from": "Alexandria"}, {"formula": "La3Pt4Ge4", "space_group": "Immm", "share_of_atoms": 0.306, "formation_energy_eV_per_atom": -1.105, "structure_is_by_analogy": true}, {"formula": "La3Pt4Ge2", "space_group": "C2/m", "share_of_atoms": 0.25, "formation_energy_eV_per_atom": -1.163, "structure_is_from": "Alexandria"}], "energy_above_that_mixture_meV_per_atom": -69}, "measured": ["The measured electron–phonon coupling is 0.67, by McMillan's formula from the critical temperature, on a polycrystal (Sajilesh et al., arXiv:1810.03271, 2018).", "The measured superconducting critical temperature is 2.9 K, by heat capacity, on a polycrystal (Sajilesh et al., arXiv:1810.03271, 2018).", "The measured Sommerfeld coefficient is 7.12 mJ/K² per mole of formula units, from 3.2 to 7.7 K, by heat capacity, on a polycrystal (Sajilesh et al., arXiv:1810.03271, 2018).", "Measured: Sommerfeld coefficient 2.37 mJ/(K² mol of atoms) (from 3.2 to 7.7 K, by heat capacity, on a polycrystal).", "Measured: band gap 0 eV (tI12 (LaPtSi type), a metal, no gap)."], "notes_on_the_results": {"notes": ["Another structure of this formula, one built by analogy with a form of PrPtGe, in space group Pmmn, lies 24 meV per atom above the crystal.", "The relaxed crystal is itself among the listed phases, one from the Materials Project, and the Materials Project or the COD lists a sample in its space group.", "No lower state came from starting with parallel or opposed spins."]}, "run_times": {"relaxation_and_ground_state": ["Our DFT code, r²SCAN single point, 8 runs (6 atoms): from 4 s (243 k-points, light settings) to 40 s (243 k-points, spin-polarised, light settings) on 4 vCPUs (AMD EPYC), summing to 2.4 min.", "Our DFT code, r²SCAN single point, 2 runs (spin-polarised, light settings): 44 s (12 atoms, 128 k-points) and 61 s (24 atoms, 64 k-points) on 16 vCPUs (AMD EPYC).", "Our DFT code, r²SCAN relaxation (6 atoms, 288 k-points, 5 steps): 54 s on 4 vCPUs (AMD EPYC).", "Our DFT code, r²SCAN single point with band energies (6 atoms, 400 k-points, bands at 172 k-points): 23 s on 4 vCPUs (AMD EPYC).", "Our DFT code, r²SCAN single point with density of states (6 atoms, 147 k-points, 1,176-point k-mesh for the density of states): 14 s on 4 vCPUs (AMD EPYC).", "Our DFT code, r²SCAN+SOC single point with density of states (6 atoms, 147 k-points, 1,176-point k-mesh for the density of states): 25 s on 16 vCPUs (AMD EPYC).", "Together these used 50 vCPU-minutes."]}}